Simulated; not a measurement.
{"formula": "Sc2BiSe", "space_group": "R3m", "property": "optical response and colour of a metal", "method": {"name": "r²SCAN", "program": "dft", "known_error": "In our tests on 21 metals, its reflectance near 633 nm missed the measured one by 4 percentage points in the median, but by 19 to 28 in copper, TiN and AuAl₂, and in an earlier test by 38 in VN."}, "notes": ["The spectrum is that of independent particles, without local fields or spin–orbit coupling. The free electrons' damping isn't calculated, but taken as 0.1 eV. The transitions between bands are smeared by 0.1 eV, and their lifetimes, which would smooth peaks and dips, are left out.", "A reflectance is a flat surface's at normal incidence, and the colour is that of its mirror reflection in daylight. They and ε are means over polarisations. The film is free-standing and has that mean ε, and the sunlight is AM1.5G. The sphere is far smaller than the wavelength, and a value for a range is a mean over photon energy.", "The lowest plasmon is taken as the first energy at which ε₁ rises through zero with an ε₂ under 2, or under 5 if that zero is sharp. The strongest peak of energy loss can lie far higher. Over 8 eV ε₁ often grazes zero, so the plasmon can be many eV wide, and another zero could have counted. Its energy hasn't been tested against measurement."], "values": {"unscreened_plasma_energy_of_free_electrons_eV": 2.78, "least_unscreened_plasma_energy_over_polarisations_eV": 1.77, "polarisation_of_plasmon_and_onset": "across c", "lowest_plasmon_eV": 16.29, "interband_onset_eV": 0.42, "reflectance_percent": {"450 nm": 41, "550 nm": 44, "633 nm": 47, "650 nm": 46}, "permittivity_at_633_nm": {"ε1": 5.9, "ε2": 17}, "interband_ε2": {"0.5 eV": 3.1, "0.75 eV": 12, "1 eV": 15, "1.25 eV": 23, "1.5 eV": 21, "2 eV": 17, "3 eV": 10, "5 eV": 6.7}, "colour_CIELAB": {"L*": 73, "a*": 0, "b*": 4, "C*": 4}, "sunlight_absorbed_by_an_opaque_piece_percent": 54, "daylight_through_a_10_nm_film_percent": 30, "width_of_hyperbolic_range_eV": 0.13, "absorption_of_a_small_sphere_in_water_um2_per_um3": {"400 to 700 nm": 16, "700 to 1350 nm": 5.1}, "mean_interband_ε2_from_800_to_2500_nm": 16}, "structure": {"cell": {"a": 3.962, "c": 20.939}, "sites": [["Sc", "3a", 0, 0, 0], ["Sc", "3a", 0, 0, 0.1839], ["Bi", "3a", 0, 0, 0.4247], ["Se", "3a", 0, 0, 0.5952]], "relaxed_in": "r²SCAN", "starting_structure": "a calculated one from the Alexandria database"}, "ground_state": {"method": "r²SCAN", "program": "dft", "energy_above_hull_meV_per_atom": 104, "magnetic_order": "none"}, "notes_on_the_results": {"notes": ["The free electrons' plasma energy is 2.78 eV (3.2 across c and 1.8 along c). The plasmon is given for light polarised across c, where the crystal conducts best. That polarisation's ε₁ first rises through zero at 0.60 eV, but with an ε₂ of 17 that is too damped to count as a plasmon. The lowest zero that is sharp, or has little loss, is the plasmon at 16.29 eV.", "Up to 8 eV, the mean ε₂ of the transitions between bands has a local peak of 24 at 1.3 eV. For light polarised across c, the ε₂ of the transitions between bands first reaches 1 at 0.42 eV. A clear window, in which it stays under 1 just above the plasmon, is looked for only where the plasmon lies under 5 eV.", "At 633 nm, depending on the polarisation, it reflects 46% across c and 48% along c, a contrast of 2 points.", "The absorption of a small sphere of it in water has no strong, clear peak between 0.5 and 5 eV, but rises to 64 μm² per μm³ by 5 eV. The sphere's plasmon needs ε₁ near −3.5 and a small ε₂.", "From 0.35 eV to 0.48 eV the crystal is hyperbolic: ε₁ is negative for one polarisation and positive for another, and in both larger in size than ε₂. The loss matters least at 0.39 eV, where ε is −37 + 16i across c and 12 + 5.0i along c. Its lower end is set by the positive ε₁, and just beyond it ε is 5.4 + 7.3i along c. Its upper end is set by the negative ε₁, and just beyond it ε is −11 + 12i across c."]}, "run_times": {"this_property": ["r²SCAN single point with independent-particle optics (4 atoms, 784 k-points, 65 bands, k·p interpolation between the k-points): 48 s on 4 vCPUs (AMD EPYC)."]}}